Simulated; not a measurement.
{"property": "core-level binding energies and their shifts (XPS)", "surface": "amorphous Si₃N₄ with 4.3 NH₂ and 4.3 NH per nm²", "species": "W(CO)6 (hexacarbonyltungsten), after a reaction on the surface. 1 of its C is bonded to 1 N of the surface; 1 of its O is bonded to 1 Si of the surface. It has gone into one of the slab's bonds. Within the slab 1 Si–N bond opened.", "structure_from": "r²SCAN+rVV10 in our DFT code relaxed it, after a search with a learned potential. That search was for the whole adsorbate and met this product on the way, so other products may lie lower, and the barrier to it wasn't calculated. In that functional it lies at -1.20 eV from the clean slab and the free adsorbate.", "series": ["Core levels of the products of the adsorption of compounds of W on amorphous Si₃N₄ with 4.3 NH₂ and 4.3 NH per nm², changing the ligands"], "slab": "The slab was cut from a glass that learned NEP potentials quenched from the melt, and that r²SCAN+rVV10 relaxed to zero stress. Its lower part is held, and the cut bonds there are capped with H. The learned PET-MAD-S 1.6 annealed both the glass and the slab's top, and r²SCAN+rVV10 then chose among several forms. Here its cell has 31 Si, 46 N, 28 H, W, 6 C and 6 O in all, on 1.16 nm², which makes 0.86 of the added species per nm². This is one patch of 1.2 nm² of one glass, whose sites differ from each other and from other patches'. Its top has tetrahedra that share an edge, which may be unusually reactive. The clean face is metastable, as a rearranged form of a slab of 105 atoms lies about 2.9 eV lower in r²SCAN+rVV10.", "definition": "A binding energy is the energy that takes one electron out of that atom's core shell, with the other electrons relaxed and the nuclei held, as in the main line of an X-ray photoelectron spectrum (XPS). It counts from the clean face's vacuum level, with the substrate's own lines held where they are on the clean face, as spectra are aligned in practice. A measured spectrum counts from the sample's Fermi level, and so lies several eV lower, so it's the distances between the lines here, the substrate's included, that compare with one. A shift is this line less the other, so that a positive one is a higher binding energy. Its initial-state part is the change in the depth of the shell's Kohn–Sham level without a hole, and its final-state part is the rest, which is negative where the hole is better screened. Satellites, multiplets and vibrations are left out.", "method": "Plane-wave PAW DFT in VASP 6.6.1, in r²SCAN, HSE06 and PBEsol, all on that one structure, with a cutoff of 450 eV, real-space projectors, Gaussian smearing of 0.05 eV, the Γ point, and the Coulomb kernel cut off across the vacuum. The PAW files are Si_GW, N_GW, H, W_sv_GW, C and O. Each energy is the difference of two self-consistent total energies, with and without the hole (ΔSCF). The hole is spherical and has no spin, and the rest of the core is frozen. The runs have no spin. The electron leaves the slab. Our own classical correction turns the thin slab, with a hole in every cell, into a thick solid with one hole. It treats the hole as a charge in a layered dielectric (after Komsa and Pasquarello, Phys. Rev. Lett. 110, 095505, 2013), whose permittivity is the slab's own answer to a field in r²SCAN. With a hole the bands' fillings are held, with few or no empty bands, so VASP's warnings of too few bands and of their order are expected. The energy is minimised until a step gains under 3 meV, or for at most 16 steps (twice, if those still gain over 30), in PBEsol from the ground state's orbitals, and then in each other functional from the last one's. That aims at the state which grows out of the ground state, though where the hole pulls an empty level down, electrons can drift into it. Charges are Bader's, from critic2, and count the hole's own. They're only a rough guide to a shift, since a hole makes its atom's basin swell, and the border between two atoms of one element moves easily. So a species' gain of Bader electrons overstates what the hole draws from the slab, most of all where its atom is bonded to the surface. A bond here is a distance within about 0.4 Å of the sum of two covalent radii.", "scale": "The calculation gives only differences, so each functional is made to match one measured line of each element, which no shift depends on: W 4f7/2 at 31.4 eV from the Fermi level in tungsten (as given by the X-Ray Data Booklet), with HSE06 made to match r²SCAN on a smaller cell of it; O 1s at 539.9 eV in H2O gas (as given by Ozaki et al., 2016); C 1s at 290.84 eV in CH4 gas (as given by Wang and Chong, 2025); Si 2p3/2 at 107.1 eV in SiH4 gas (our estimate from the 107.3 eV that Ozaki et al., 2016 give for Si 2p, which we take for the doublet's centre); N 1s at 405.52 eV in NH3 gas (as given by Jana and Herbert, 2023).", "known_errors": "Our lab check was on OH, water and small molecules on oxides, half of them on TiO₂. r²SCAN missed 14 measured shifts between two lines of one element in one sample by 0.30 eV on average, or 11% of their mean size (HSE06 by 0.31 eV and PBEsol by 0.29 eV), and by 1.1 at most, and had the right sign in 14 of the 14 of 0.2 eV or more. It missed 4 distances between lines of unlike elements by 0.34 eV on average, or 0.16% (HSE06 by 0.26 eV and PBEsol by 0.53 eV), and by 0.5 at most. That met our own marks. It had no case like this one, with such a species on this sort of substrate, so these values' errors may be larger. A transition metal's own line in a compound is less sure: r²SCAN missed 6 measured shifts of Ti, Cr, Fe and Co between gases by 0.45 eV on average, or 18% (HSE06 by 0.30 eV). The scale of W is set in a metallic crystal, and carries over to other materials less well. On such scales r²SCAN's binding energies of gases were off from measurements by -0.1 to +0.1 eV for Sn, -1.2 to -0.3 eV for Ti, -1.1 to -0.3 eV for Cr, +0.3 to +0.4 eV for Fe and +0.2 to +0.9 eV for Co (at most 0.3%), and no other element was tested. A distance between such a line and another element's has that error too, and shifts between like compounds should be surer. On the molecules by which we chose the PAW files, r²SCAN's shifts differed on average from those of all-electron PySCF, whose whole core relaxes, by 0.07 eV for W (1%; 4 molecules; 0.03 eV in the final-state part alone), 0.03 eV for O (2%; 8 molecules; 0.05 eV in the final-state part alone), 0.05 eV for C (1%; 10 molecules; 0.03 eV in the final-state part alone), 0.18 eV for Si (7%; 6 molecules; 0.11 eV in the final-state part alone) and 0.04 eV for N (1%; 8 molecules; 0.02 eV in the final-state part alone). In tests on a few insulators and semiconductors, a line moved by 0.03 eV on average and 0.16 at most with the holes twice as far apart, at the same coverage (21 holes, in PBEsol); by 0.03 eV on average and 0.10 at most with a thicker slab (9 holes, in PBEsol); by 0.01 eV on average and 0.08 at most with a finer k-mesh (15 holes, in PBEsol); by 0.03 eV on average and 0.13 at most with a cutoff of 600 eV and exact projectors (9 holes, in r²SCAN). Between our thin slabs of one compound, the distance of the substrate's own lines from each other varies by up to about 0.4 eV (0.7 in SrTiO₃). No shift of a surface species from a free molecule was checked against measurements, and such a one also has the error of the face's vacuum level. The lines are for this coverage, and include the field of the species in the other cells. In three PBEsol tests outside metals, a quarter of the coverage moved a line by 0.14 to 0.37 eV, or 14 to 27% of the species' change to the vacuum level. A line also depends on its structure: bonds 0.02 Å shorter moved one molecule's Hf 4f by 0.22 eV.", "substrate": {"about": "Its own lines are of a hole on one atom near the clean slab's middle, which is only 5 Å under its outermost atoms, moved by their initial-state shifts to the mean of that element's atoms there.", "binding_energy_eV": {"Si 2p3/2": {"r²SCAN": 105.23, "HSE06": 105.27, "PBEsol": 105.11}, "N 1s": {"r²SCAN": 401.02, "HSE06": 401.07, "PBEsol": 401.17}}, "standard_deviation_of_those_atoms'_levels_in_r²SCAN_eV": {"Si": 0.29, "N": 0.36}, "electronic_permittivity_in_the_slab's_middle_in_r²SCAN": 4.1, "change_of_the_vacuum_level_from_the_clean_face's_in_r²SCAN_eV": 1.74}, "lines": [{"line": "W 4f7/2", "atom": "W1", "which_is": "W in C6O6W, bonded to 6 C", "atoms_like_it_with_itself": 1, "bond_lengths_ang": {"C": [2.03, 2.03, 2.03, 2.03, 2.04, 2.19]}, "height_over_the_clean_face's_outermost_heavy_atom_ang": 2.3, "binding_energy_eV": {"r²SCAN": 34.98, "HSE06": 34.73, "PBEsol": 34.93}, "in_r²SCAN": {"bader_charge_without_and_with_the_hole_e": [1.56, 1.28], "species'_gain_of_bader_electrons_with_the_hole": 0.15, "correction_for_the_hole's_images_already_included_eV": 2.97}}, {"line": "O 1s", "atom": "O2", "which_is": "O in C6O6W, bonded to C, and to Si of the surface", "atoms_like_it_with_itself": 1, "bond_lengths_ang": {"C": [1.32], "surface Si": [1.69]}, "height_over_the_clean_face's_outermost_heavy_atom_ang": -0.7, "binding_energy_eV": {"r²SCAN": 536.15, "HSE06": 536.13, "PBEsol": 536.19}, "in_r²SCAN": {"bader_charge_without_and_with_the_hole_e": [-1.43, -0.85], "species'_gain_of_bader_electrons_with_the_hole": 0.25, "correction_for_the_hole's_images_already_included_eV": 2.71}}, {"line": "C 1s", "atom": "C3", "which_is": "C in C6O6W, bonded to O and W, and to N of the surface", "atoms_like_it_with_itself": 1, "bond_lengths_ang": {"O": [1.32], "W": [2.19], "surface N": [1.33]}, "height_over_the_clean_face's_outermost_heavy_atom_ang": 0.2, "doubt": "Its energy was slow to settle, probably as electrons drifted into a level that the hole pulls down. So every functional's value may include some or all of that transfer, and a measured line may be split, or lie higher. ", "binding_energy_eV": {"r²SCAN": 290.42, "HSE06": 290.73, "PBEsol": 290.43}, "in_r²SCAN": {"bader_charge_without_and_with_the_hole_e": [1.03, 0.09], "species'_gain_of_bader_electrons_with_the_hole": 0.92, "correction_for_the_hole's_images_already_included_eV": 2.82}}, {"line": "O 1s", "atom": "O4", "which_is": "O in C6O6W, bonded to C", "atoms_like_it_with_itself": 1, "bond_lengths_ang": {"C": [1.15]}, "height_over_the_clean_face's_outermost_heavy_atom_ang": 5.4, "binding_energy_eV": {"r²SCAN": 536.29, "HSE06": 536.29, "PBEsol": 536.32}, "in_r²SCAN": {"bader_charge_without_and_with_the_hole_e": [-1.15, -0.68], "species'_gain_of_bader_electrons_with_the_hole": 0.16, "correction_for_the_hole's_images_already_included_eV": 3.08}}, {"line": "O 1s", "atom": "O5", "which_is": "O in C6O6W, bonded to C", "atoms_like_it_with_itself": 4, "bond_lengths_ang": {"C": [1.15]}, "height_over_the_clean_face's_outermost_heavy_atom_ang": 3.0, "binding_energy_eV": {"r²SCAN": 536.92, "HSE06": 536.92, "PBEsol": 536.9}, "in_r²SCAN": {"bader_charge_without_and_with_the_hole_e": [-1.16, -0.7], "species'_gain_of_bader_electrons_with_the_hole": 0.13, "range_of_the_like_atoms'_initial-state_shifts_from_this_one_eV": [-0.02, 0.04], "correction_for_the_hole's_images_already_included_eV": 3.0}}, {"line": "C 1s", "atom": "C6", "which_is": "C in C6O6W, bonded to O and W", "atoms_like_it_with_itself": 1, "bond_lengths_ang": {"O": [1.15], "W": [2.03]}, "height_over_the_clean_face's_outermost_heavy_atom_ang": 4.3, "binding_energy_eV": {"r²SCAN": 289.99, "HSE06": 290.36, "PBEsol": 290.0}, "in_r²SCAN": {"bader_charge_without_and_with_the_hole_e": [0.8, 0.24], "species'_gain_of_bader_electrons_with_the_hole": 0.17, "correction_for_the_hole's_images_already_included_eV": 3.02}}, {"line": "C 1s", "atom": "C7", "which_is": "C in C6O6W, bonded to O and W", "atoms_like_it_with_itself": 4, "bond_lengths_ang": {"O": [1.15], "W": [2.03]}, "height_over_the_clean_face's_outermost_heavy_atom_ang": 1.7, "binding_energy_eV": {"r²SCAN": 290.38, "HSE06": 290.75, "PBEsol": 290.38}, "in_r²SCAN": {"bader_charge_without_and_with_the_hole_e": [0.82, 0.26], "species'_gain_of_bader_electrons_with_the_hole": 0.14, "range_of_the_like_atoms'_initial-state_shifts_from_this_one_eV": [-0.02, 0.06], "correction_for_the_hole's_images_already_included_eV": 2.97}}, {"line": "Si 2p3/2", "atom": "Si8", "which_is": "surface Si bonded to 3 N, and to O of the species", "atoms_like_it_with_itself": 1, "bond_lengths_ang": {"N": [1.68, 1.7, 1.71], "species O": [1.69]}, "height_over_the_clean_face's_outermost_heavy_atom_ang": -2.4, "binding_energy_eV": {"r²SCAN": 105.37, "HSE06": 105.42, "PBEsol": 105.23}, "shifts": [{"from": "the substrate's own line", "eV": {"r²SCAN": 0.14, "HSE06": 0.15, "PBEsol": 0.12}, "initial-state_part_in_r²SCAN_eV": 0.07, "final-state_part_in_r²SCAN_eV": 0.07}], "in_r²SCAN": {"bader_charge_without_and_with_the_hole_e": [3.11, 3.13], "correction_for_the_hole's_images_already_included_eV": 2.52}}, {"line": "N 1s", "atom": "N9", "which_is": "surface N bonded to H and Si, and to C of the species", "atoms_like_it_with_itself": 1, "bond_lengths_ang": {"H": [1.01], "Si": [1.79], "species C": [1.33]}, "height_over_the_clean_face's_outermost_heavy_atom_ang": -0.3, "binding_energy_eV": {"r²SCAN": 402.82, "HSE06": 402.85, "PBEsol": 402.84}, "shifts": [{"from": "the substrate's own line", "eV": {"r²SCAN": 1.8, "HSE06": 1.77, "PBEsol": 1.67}, "initial-state_part_in_r²SCAN_eV": 1.6, "final-state_part_in_r²SCAN_eV": 0.2}], "in_r²SCAN": {"bader_charge_without_and_with_the_hole_e": [-1.61, -1.39], "correction_for_the_hole's_images_already_included_eV": 2.76}}], "agreement_of_the_functionals": {"shifts_whose_sign_they_agree_on": 2, "shifts_whose_sign_they_disagree_on": 0, "their_mean_span": "0.08 eV, or 8% of the shifts' mean size"}, "clean_face's_top_atoms'_binding_energies_in_r²SCAN_eV": ["N bonded to 2 H and Si, 1.0 Å deep: 402.50", "Si bonded to 4 N, 2.6 Å deep: 105.38", "N bonded to H and 2 Si, 2.2 Å deep: 401.38", "N bonded to 3 Si, 3.2 Å deep: 400.43", "N bonded to 3 Si, 3.0 Å deep: 401.13"], "structure": {"about": "In Å, with z along the outward normal. The atoms with lines are numbered, and the rest of the species and the slab's nearest atoms follow.", "cell_ang": [[10.728, 0.0, 0.0], [0.593, 10.854, 0.0], [0.0, 0.0, 25.0]], "atoms": ["W1 0.00 0.00 0.00", "O2 -0.45 0.28 -3.01", "C3 0.50 0.41 -2.10", "O4 -0.78 -0.48 3.04", "O5 1.79 2.53 0.73", "C6 -0.50 -0.31 1.94", "C7 -1.16 -1.55 -0.60", "Si8 -0.48 0.57 -4.68", "N9 1.66 0.84 -2.59", "C 1.61 -1.24 0.02", "O 2.52 -1.94 -0.09", "O -1.84 -2.40 -0.98", "C 1.14 1.61 0.51", "C -1.58 1.20 -0.42", "O -2.46 1.84 -0.80", "H 2.37 0.99 -1.89", "N -2.11 0.91 -4.85", "N 0.64 1.76 -5.12", "N 0.14 -0.86 -5.38", "Si 2.07 1.44 -4.22", "H -3.43 0.07 -2.35", "H -1.16 -4.16 -2.78", "H 0.67 -2.14 -2.96", "N 2.81 2.96 -3.84", "H 1.83 -3.21 -2.48", "H 1.87 4.15 -1.53", "N 2.83 0.08 -5.04", "H -3.04 2.78 -3.40", "Si -3.12 -0.44 -4.60", "Si -2.55 2.40 -5.64", "H -2.34 -2.55 -3.88", "Si 1.74 -0.86 -6.03", "Si -0.94 -2.18 -5.70", "N -1.25 2.51 -6.79", "Si 0.17 3.17 -6.14", "N -2.28 -1.91 -4.66", "N -1.89 -4.72 -3.22", "H -4.42 -1.17 -2.75", "H -2.17 -5.47 -2.60"]}, "run_times": ["the ground state of a slab in VASP, in PBEsol and then r²SCAN and then HSE06, with its answer to a field (118 atoms): 1,519 s on 16 vCPUs (AMD EPYC).", "a core hole of a slab in VASP, in PBEsol and then r²SCAN and then HSE06, 9 runs (118 atoms): 447 to 802 s each on 16 vCPUs (AMD EPYC, Intel Xeon)."]}